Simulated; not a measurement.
{"formula": "RhTaO4", "space_group": "I4_1md", "property": "Seebeck coefficient against doping and temperature", "of": {"carriers": "electrons"}, "method": {"name": "Boltzmann equation at a constant relaxation time, on r²SCAN's bands with spin–orbit coupling", "program": "The DFT code and BoltzTraP2 26.3.1", "known_error": "In our only tests with gaps over 1 eV in r²SCAN, on three oxides and TiCoSb, whose gaps reach 2.2 eV, it fell short of all 14 measured coefficients, typically by a third."}, "notes": ["BoltzTraP2 interpolated the bands from 107 k-points that symmetry leaves distinct, and misses further points near the edges by about 2 meV.", "Each mass is that of one parabolic band with as many electrons and the same conductivity or Seebeck coefficient. Those are of the electrons alone, and count the undoped crystal's own among them.", "The values without an axis are for grains of all orientations side by side.", "While one sign of carrier conducts, the coefficient depends on how the relaxation time changes with energy, and not on its length. The second set of values has scattering in proportion to the density of states, which in doped crystals missed measurements by more, nearly always falling short, and sometimes had the wrong sign.", "Doping only moves the Fermi level in the static crystal's bands, which is crude at 10²¹ per cm³. Phonon drag and polarons are left out, and whether the crystal can be so doped or so heated isn't calculated.", "The remaining notes are on the crystal's structure and ground state.", "In our tests on compounds of Rh, Ir, Pd, Pt or Au with oxygen or a halogen, the gap in r²SCAN was typically 30 to 50% narrower than HSE06's, which may itself be too wide."], "caution": "Some of these results are doubtful; see the notes after them.", "structure": {"cell": {"a": 6.681, "c": 6.031}, "sites": [["Rh", "4a", 0, 0, 0], ["Ta", "4a", 0, 0, 0.4871], ["O", "8b", 0, 0.1972, 0.7416], ["O", "8b", 0, 0.2016, 0.2599]], "relaxed_in": "r²SCAN", "starting_structure": "a calculated one from the Materials Project"}, "values": {"net_doping_per_cm3": [1e+18, 1e+19, 1e+20, 1e+21], "seebeck_coefficient_microvolt_per_K": {"300 K": [-656, -458, -263, -97], "600 K": [-741, -542, -345, -158], "900 K": [-688, -591, -394, -201]}, "seebeck_coefficient_with_scattering_by_density_of_states_microvolt_per_K": {"300 K": [-609, -411, -216, -51], "600 K": [-684, -486, -288, -99], "900 K": [-584, -533, -337, -143]}, "seebeck_coefficient_by_axis_microvolt_per_K": {"a": {"300 K": [-665, -467, -271, -100], "600 K": [-746, -548, -350, -161], "900 K": [-677, -592, -395, -201]}, "c": {"300 K": [-646, -448, -255, -93], "600 K": [-734, -536, -339, -153], "900 K": [-703, -590, -393, -202]}}, "conductivity_over_relaxation_time_1e18_per_ohm_m_s": {"300 K": [0.012, 0.12, 1.2, 12], "600 K": [0.01, 0.1, 1.0, 8.9], "900 K": [0.0082, 0.075, 0.74, 6.6]}, "conductivity_over_relaxation_time_by_axis_1e18_per_ohm_m_s": {"a": {"300 K": [0.0096, 0.096, 0.97, 9.6], "600 K": [0.0084, 0.084, 0.83, 7.5], "900 K": [0.0069, 0.062, 0.62, 5.6]}, "c": {"300 K": [0.018, 0.18, 1.8, 15], "600 K": [0.014, 0.14, 1.3, 12], "900 K": [0.011, 0.099, 0.98, 8.7]}}, "undoped_seebeck_coefficient_microvolt_per_K": {"600 K": 197, "900 K": 143}, "undoped_seebeck_coefficient_with_scattering_by_density_of_states_microvolt_per_K": {"600 K": 470, "900 K": 318}, "undoped_seebeck_coefficient_by_axis_microvolt_per_K": {"a": {"600 K": 281, "900 K": 196}, "c": {"600 K": 70, "900 K": 62}}, "undoped_conductivity_over_relaxation_time_1e18_per_ohm_m_s": {"600 K": 3.3e-05, "900 K": 0.0038}, "undoped_conductivity_over_relaxation_time_by_axis_1e18_per_ohm_m_s": {"a": {"600 K": 3e-05, "900 K": 0.0034}, "c": {"600 K": 4e-05, "900 K": 0.0045}}, "undoped_carriers_of_each_sign_per_cm3": {"600 K": 1400000000000000.0, "900 K": 2.1e+17}, "fermi_level_above_the_conduction_band_bottom_eV": {"300 K": [-0.14, -0.08, -0.01, 0.09], "600 K": [-0.33, -0.21, -0.09, 0.05], "900 K": [-0.55, -0.38, -0.2, 0.0]}, "conductivity_mass_in_electron_masses": {"300 K": [2.3, 2.3, 2.3, 2.4], "600 K": [2.8, 2.8, 2.8, 3.2], "900 K": [3.8, 3.8, 3.8, 4.3]}, "seebeck_mass_in_electron_masses": {"300 K": [3.5, 3.5, 3.5, 3.5], "600 K": [3.4, 3.4, 3.4, 3.3], "900 K": [3.3, 3.3, 3.3, 3.2]}, "highest_power_factor_over_relaxation_time_1e10_W_per_m_K2_s": {"300 K": 12, "600 K": 22, "900 K": 27}, "doping_at_that_power_factor_per_cm3": {"300 K": 5e+20, "600 K": 8e+20, "900 K": 1e+21}, "seebeck_coefficient_at_that_power_factor_microvolt_per_K": {"300 K": -136, "600 K": -172, "900 K": -201}, "gap_of_these_bands_eV": 1.31}, "ground_state": {"method": "r²SCAN", "program": "dft", "energy_above_hull_meV_per_atom": 12, "magnetic_order": "none"}, "notes_on_the_results": {"notes": ["The undoped crystal's own electrons and holes change the coefficient by 10 μV/K or more up to 10¹⁸ per cm³ at 900 K, and the second set's often at heavier doping and lower temperature too. Those values hang on the gap, and on giving electrons and holes the same relaxation time. r²SCAN usually makes a gap too narrow. HSE06 gives these bands a gap of 2.72 eV.", "The bands have a gap of 1.31 eV, against a gap of 1.34 eV without spin–orbit coupling.", "Within 0.3 eV of their bottom, the conduction bands have minima at a point near k = (0.08, 0.07, 0.77) (2 valleys, in one spin–orbit branch), at a point near k = (0, 0, 0.79) (2 valleys, in one spin–orbit branch, 0.01 eV higher) and at Γ (one valley, in one spin–orbit branch, 0.30 eV higher). Here k is in the reciprocal axes of the conventional cell. Valleys with a barrier of under 15 meV between them count as one. Where the coupling parts the spins, a valley that is named for a point may lie beside it.", "The undoped values hang on the gap, and the coefficient above all on the assumption that electrons and holes have the same relaxation time. At 600 K they hold only for a perfect crystal, since a real one's defects can outnumber so few carriers. At 600 K the coefficient can be tens of μV/K off, since the sums count no state over 18 kT from the Fermi level. At 300 K the gap is too wide for the sums to give them.", "The highest power factor is sought among the dopings of 10¹⁷ to 10²¹ per cm³ that give the coefficient the carriers' own sign, and leave the Fermi level within 0.5 eV of the gap. At 900 K it is still rising at one of those limits.", "The remaining notes are on the crystal's structure and ground state.", "The crystal lies 12 meV per atom above another structure of this formula, one from our own calculations in space group P-42_1m."]}, "run_times": {"this_property": ["r²SCAN+SOC single point with band energies, 2 runs (12 atoms, 4×4×4 k-mesh): 12 s (bands at 36 k-points) and 21 s (bands at 86 k-points) on 16 vCPUs (AMD EPYC).", "r²SCAN+SOC single point with band energies (12 atoms, 4×4×4 k-mesh, bands at 13 k-points): 20 s on 4 vCPUs (AMD EPYC).", "BoltzTraP2, band interpolation and Boltzmann transport (12 atoms, 18 bands, 107 irreducible k-points): 13 s on 4 vCPUs (AMD EPYC).", "BoltzTraP2, band interpolation and search for valleys (12 atoms, 18 bands, 107 irreducible k-points): 4 s on 4 vCPUs (AMD EPYC).", "Together these used 11 vCPU-minutes."]}}